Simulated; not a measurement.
{"step": "CH3CH2OH* → CH3CH2O* + H*", "covered_by": "CH3*, 6 in the cell, or 5.9 a nm²", "face": "Ru(0001)", "about": "Part of a network of reactions for the thermal atomic layer deposition of Ru on itself. The slab was cut from the crystal at rev-vdW-DF2's lattice (a = 2.711, c = 4.276 Å), and is 6.4 Å thick, with its lowest 50% of atoms held. In rev-vdW-DF2's tests of this slab with Cl, CO and an adatom, a finer k-mesh than the energies' moved an energy of adsorption by up to 0.01 eV (0.5%), a wider cell (where the site was the same) by 0.01 eV (0.6%), and more held layers by 0.07 eV (3.3%), where the percentages are of those energies' mean size.", "method": "Plane-wave PAW DFT in our DFT code. rev-vdW-DF2 made the structures and vibrations, from starts that learned potentials proposed, and r²SCAN+rVV10, optB88-vdW and RPBE are single points on those structures. optB88-vdW is close kin to rev-vdW-DF2, so their agreement shows little. RPBE has no dispersion, so it binds large fragments too weakly, to the slab and to each other. A star marks what is adsorbed. Energies are electronic, with no zero-point energy unless they say so. PET-MAD ran with D3 dispersion. The slab is Ru64, with its lowest 32 atoms held, in a cell of 1.02 nm² by 25 Å, with a dipole correction. Its k-mesh is 2×2 shifted for structures and 3×3 shifted for energies, which are extrapolated from a Gaussian smearing of 0.2 eV. Each energy had a search for lower electronic states. rev-vdW-DF2's also tested for a magnet, and the other methods have spin only where it found one. In a bond or a structure the slab's atoms are marked (s) and the layer's (l), and z is from the slab's highest atom under the layer alone. Atoms count as bonded within 1.22 times the sum of their covalent radii plus 0.1 Å, and hollows of different stacking aren't told apart. Wavenumbers are with the slab held still, so by the reduced mass the stretch of a bond to one of its atoms is too low, by up to about half where that atom is much the lighter. The layer is held still too, so the stretch of a heavy atom's bond to one of its light atoms can be several times too low. The layer's copies are spectators, and whatever the equation names is added to them. Every structure has that same count, which stay whole on the slab but are arranged anew, and its energy is taken against the layer alone, as its own search arranged it, which needn't be the lowest way. What is added can squeeze the spectators into the rest of a small cell, which can cost more than on a wide face at this coverage. Only a metal atom that is added, bare or in a complex, may bond to spectators, and not if one of its ligands is their like. Any other bond to one counts as another species, and so as another step. Whether such a layer would form, or last at a process's temperature, isn't tested here. Each reactant and product is at its lowest found, in a cell of its own with the whole layer.", "the_layer_alone_in_rev-vdW-DF2": {"copies_by_their_bonds": {"C to 3 Ru": 4, "C to 2 Ru": 2}}, "search": "The learned potential PET-MAD began 18 scans and 40 guesses with the bonds half made, tried tops in 64 further arrangements of the spectators, and refined the lowest. DFT tried 3 of its lowest paths, and a lower one may exist. Moves between sites, of the spectators too, are taken to be faster than the step.", "known_errors": ["Against 15 barriers of small molecules on Ru, Rh, Ir and NiAl, derived from measurements (three are those of functionals that match molecular beams, one of them RPBE), the mean absolute error was 0.41 eV (46% of the mean size) in rev-vdW-DF2, 0.50 (55%) in r²SCAN+rVV10, 0.35 (39%) in optB88-vdW and 0.16 (18%) in RPBE. On average rev-vdW-DF2 put the 7 from the gas 0.56 eV (77%) too low, the 5 splittings on the surface 0.29 eV (31%) too low and the 3 recombinations 0.28 eV (22%) too high. In rev-vdW-DF2, 29 differences between them of over 0.2 eV (0.87 on average) were 58% off, and 86% had the right sign. So rev-vdW-DF2 missed our pass mark (0.2 eV and 25%, with differences under 50% off and 85% right in sign). RPBE met it. Trends between faces are barely tested. No measured case had a halogen, a precursor or a large ligand, or was on Mo or a silicide.", "That check is of clean faces. Among spectators only two values were checked, water's binding among O on Ru and CO's barrier to burning among O on Rh (with 0.44 of a layer, against the measured 0.5), and the mean absolute error was 0.18 eV (20% of the mean size) in rev-vdW-DF2, 0.33 (37%) in r²SCAN+rVV10, 0.18 (21%) in optB88-vdW and 0.27 (30%) in RPBE. These are too few for a pass.", "A lower arrangement may exist. A fragment that is no step's reactant has seldom had such a start.", "Of 161 random states and tops on covered faces, a search twice as long from another seed found one lower by over 0.1 eV for 29 (18%), by 1.12 eV at most, and only a higher one for 25. It found one for 1 of the 2 that had none.", "In 14 random cases with no spin in the narrower cells, VASP's r²SCAN+rVV10 gave the saddles' heights over their two ends within 0.008 eV of this program's on average (1.0% of their mean size), and 0.04 eV at worst."], "outcome": "The top is a saddle that was converged on DFT's forces, with a negative curvature along its mode. DFT relaxations from its two sides gave the structures before and after it. Those could stop at 0.05 eV/Å, so either may be a shelf and no true minimum.", "top_above_the_reactants_eV": {"covered": {"r²SCAN+rVV10": 0.75, "optB88-vdW": 0.65, "RPBE": 0.84}, "clean": {"rev-vdW-DF2": 0.72, "r²SCAN+rVV10": 0.77, "optB88-vdW": 0.77, "RPBE": 0.85}}, "top_above_the_free_molecule_eV": {"covered": {"r²SCAN+rVV10": 0.19, "optB88-vdW": -0.04, "RPBE": 1.13, "signs": "differ"}, "clean": {"rev-vdW-DF2": -0.12, "r²SCAN+rVV10": -0.25, "optB88-vdW": -0.11, "RPBE": 0.83}}, "top_above_the_products_eV": {"covered": {"r²SCAN+rVV10": 1.45, "optB88-vdW": 1.4, "RPBE": 1.38}, "clean": {"rev-vdW-DF2": 1.47, "r²SCAN+rVV10": 1.6, "optB88-vdW": 1.47, "RPBE": 1.39}}, "reaction_energy_eV": {"covered": {"r²SCAN+rVV10": -0.7, "optB88-vdW": -0.75, "RPBE": -0.54, "signs": "agree"}, "clean": {"rev-vdW-DF2": -0.75, "r²SCAN+rVV10": -0.83, "optB88-vdW": -0.7, "RPBE": -0.54}}, "rise_of_the_top_from_the_clean_face_eV": {"r²SCAN+rVV10": 0.43, "optB88-vdW": 0.07, "RPBE": 0.31, "signs": "agree"}, "rates": {"about": "By transition-state theory, at kT/h over the highest in free energy of the top and the two sides, with no tunnelling, diffusion or count of equivalent paths. Where two fragments meet, a constant is per site, and is to be multiplied by both coverages. The adsorbate's atoms vibrate harmonically on a rigid slab, with imaginary modes and those under 50 cm⁻¹ raised to that, which understates the entropy of what is loosely bound. They leave out the layer's own vibrations and the entropy of its arrangements.", "°C": [200, 300, 400], "forward": {"rev-vdW-DF2_zero_point_change_to_the_top_eV": -0.23, "rev-vdW-DF2_prefactor_over_the_top_at_300_°C_per_s": "3.0e+12", "log10_rate_constant_per_s": {"rev-vdW-DF2": [7.5, 8.4, 9.1], "r²SCAN+rVV10": [6.8, 7.8, 8.6], "optB88-vdW": [7.9, 8.7, 9.3], "RPBE": [5.9, 7.1, 7.9], "range": [2.0, 1.6, 1.4], "range_without_RPBE": [1.1, 0.9, 0.7]}}, "backward": {"rev-vdW-DF2_zero_point_change_to_the_top_eV": -0.1, "rev-vdW-DF2_prefactor_over_the_top_at_300_°C_per_s": "1.6e+13", "log10_rate_constant_per_s": {"rev-vdW-DF2": [-0.3, 2.1, 3.8], "r²SCAN+rVV10": [-1.2, 1.4, 3.2], "optB88-vdW": [-0.7, 1.8, 3.5], "RPBE": [-0.5, 2.0, 3.7], "range": [0.9, 0.7, 0.6], "range_without_RPBE": [0.9, 0.7, 0.6]}}, "from_the_gas": {"about": "Of an ideal gas that is trapped at every collision, and then either leaves or takes this step, on 15 sites a nm². It assumes a free way to where the path begins, which may be a ready hole in the layer, so the real chance may be orders of magnitude lower.", "collisions_per_site_and_s_at_10_Pa": [12000.0, 11000.0, 10000.0], "log10_chance_per_collision_if_the_way_in_is_free": {"rev-vdW-DF2": [-4.6, -4.4, -4.2], "r²SCAN+rVV10": [-4.4, -4.3, -4.1], "optB88-vdW": [-2.0, -2.2, -2.4], "RPBE": [-14.4, -12.5, -11.2], "range": [12.4, 10.3, 8.8], "range_without_RPBE": [2.6, 2.2, 1.8]}}}, "in_rev-vdW-DF2": {"apart": {"CH3CH2OH*": "no bond to the slab", "CH3CH2O*": "O to 3 Ru", "H*": "H to 3 Ru"}, "along_the_path": {"before": {"eV_against_the_top_on_the_structures_mesh": -0.53, "parting_O8–H9_Å": 0.99, "bonded": "O to 1 Ru"}, "top": {"eV_against_the_top_on_the_structures_mesh": 0.0, "parting_O8–H9_Å": 1.41, "bonded": "O to 1 Ru; H to 2 Ru"}, "after": {"eV_against_the_top_on_the_structures_mesh": -0.99, "parting_O8–H9_Å": 2.92, "bonded": "O to 2 Ru; H to 3 Ru"}}, "at_the_top": {"bonds_to_the_slab_Å": {"O8–Ru(s)": [2.17], "H9–Ru(s)": [1.96, 1.97]}, "own_bonds_Å": {"C1–H2": 1.1, "C1–H3": 1.11, "C1–H4": 1.1, "C1–C5": 1.51, "C5–H6": 1.12, "C5–H7": 1.11, "C5–O8": 1.42}, "bader_charge_e": -0.39, "bader_charges_e": {"C1": 0.02, "H2": 0.0, "H3": -0.01, "H4": 0.0, "C5": 0.51, "H6": -0.03, "H7": -0.0, "O8": -0.99, "H9": 0.1}, "work_function_eV": {"the_layer_alone": 3.84, "with_it": 4.23}, "wavenumbers_cm-1": "1108i 62 88 127 147 210 251 334 430 606 772 867 978 1030 1074 1111 1238 1318 1340 1398 1410 1425 2687 2874 2887 2971 3008", "to_the_nearest_spectators_Å": ["H3–H(l) 2.12", "H6–H(l) 2.24", "H9–H(l) 2.28"], "structure_Å": "C1 0.00 0.00 3.38; H2 -0.26 -0.87 4.00; H3 0.57 -0.37 2.51; H4 0.65 0.67 3.96; C5 -1.24 0.71 2.89; H6 -1.86 0.00 2.29; H7 -1.87 1.04 3.75; O8 -0.92 1.85 2.11; H9 -1.97 2.21 1.23; Ru(s) -0.58 1.58 -0.01; Ru(s) -3.34 1.58 -0.02; H(l) 2.50 -1.26 2.54; H(l) -3.07 -1.88 2.52; H(l) -3.84 1.36 2.22"}}, "notes": ["CH3CH2OH* is bound differently on the clean face (O to 1 Ru), so the two faces' values are of unlike states.", "In RPBE the reactant lies above the free molecule at this structure, so barriers and rates from that state mean little there."], "doubts": ["The barrier to getting through the layer from the gas has no estimate here, and may be what limits this step."], "run_times": ["a search for a fragment's layers with the learned potential PET-MAD (120 atoms): 2,572 s on 16 vCPUs (AMD EPYC).", "anneals by molecular dynamics, and relaxations with a learned potential, and not DFT (88 atoms): 100 s on one shared H100.", "relaxations with a learned potential, and not DFT (88 atoms): 2 s on one shared H100.", "rev-vdW-DF2 relaxation of a slab in our DFT code, 4 runs (88 atoms): 51 to 123 s each on 16 vCPUs (AMD EPYC).", "rev-vdW-DF2 single point on a slab in our DFT code, with a search for lower electronic states, 4 runs (88 to 97 atoms): 25 to 416 s each on 16 vCPUs (AMD EPYC).", "a search for a fragment's poses with the learned potential PET-MAD (73 atoms): 153 s on 16 vCPUs (AMD EPYC).", "a search for a step's saddles with the learned potential PET-MAD, 2 runs (73 to 97 atoms): 522 to 774 s each on 16 vCPUs (AMD EPYC).", "a search for a fragment's poses among spectators with the learned potential PET-MAD (97 atoms): 643 s on 16 vCPUs (Intel Xeon).", "rev-vdW-DF2 search for a saddle and its ends in our DFT code, with the learned potential PET-MAD choosing the steps (97 atoms): 2,961 s on 16 vCPUs (Intel Xeon).", "r²SCAN+rVV10 single point on a slab in our DFT code, with a search for lower electronic states, 2 runs (88 to 97 atoms): 154 to 379 s each on 16 vCPUs (AMD EPYC, Intel Xeon).", "optB88-vdW single point on a slab in our DFT code, with a search for lower electronic states, 2 runs (88 to 97 atoms): 70 to 81 s each on 16 vCPUs (AMD EPYC).", "RPBE single point on a slab in our DFT code, with a search for lower electronic states, 2 runs (88 to 97 atoms): 59 to 65 s each on 16 vCPUs (AMD EPYC).", "rev-vdW-DF2 force constants of an adsorbate by finite differences in our DFT code, 2 runs (97 atoms): 351 to 523 s each on 16 vCPUs (AMD EPYC)."]}